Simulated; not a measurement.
{"formula": "Cu2AuBr8", "space_group": "C2/m", "property": "Bader charges", "method": {"name": "r²SCAN+U+rVV10 (U = 3 eV on Cu), with Bader's analysis of the density", "program": "our DFT code", "known_error": "In our tests on over 100 crystals, our DFT code's and VASP's mean charges of an element differed by 0.01 e in the median, and by about 0.3 e at most, in perchlorates, where our DFT code's match a calculation with all the electrons."}, "notes": ["Sites are numbered by element in the order of the structure's list, and are given only where an element's atoms differ by 0.05 e or more.", "A Bader charge is not an oxidation state: in a salt it's usually smaller, and in an alloy it also counts how the atoms share the space.", "Our own script averages the atoms' charges, and gives any maximum of the density on a bond between two like atoms of a non-metal or metalloid to those atoms.", "The values leave out spin–orbit coupling.", "The remaining notes are on the crystal's structure and ground state.", "r²SCAN+U+rVV10 can choose the wrong magnetic order, or give one to a crystal that really has none."], "caution": "The crystal's structure or ground state is in some doubt; see the notes after the results.", "values": {"mean_charges_e": {"Cu": 0.67, "Au": 0.55, "Br": -0.24}, "charges_of_unlike_sites_e": {"Br1": -0.36, "Br2": -0.08, "Br3": -0.25}, "mean_basin_volumes_Å3": {"Cu": 15.3, "Au": 21.0, "Br": 34.1}}, "structure": {"cell": {"a": 11.556, "b": 9.684, "c": 6.042, "beta": 102.88}, "sites": [["Cu", "4i", 0.2261, 0, 0.7089], ["Au", "2a", 0, 0, 0], ["Br", "4i", 0.2677, 0, 0.3514], ["Br", "4i", 0.4356, 0, 0.8007], ["Br", "8j", 0.0986, 0.1787, 0.8156]], "relaxed_in": "r²SCAN+U+rVV10 (U = 3 eV on Cu)", "starting_structure": "a calculated one from the Alexandria database"}, "ground_state": {"method": "r²SCAN+U+rVV10", "program": "our DFT code", "energy_above_hull_meV_per_atom": 111, "magnetic_order": "ferromagnetic", "kind_of_order_is_decided_in_this_method": false}, "notes_on_the_results": {"notes": ["The remaining notes are on the crystal's structure and ground state.", "The magnetic order is undecided, since the lowest states are too close to rank with confidence.", "The gap depends on the order: in r²SCAN+U+rVV10 and on the same k-points, another state, with opposed spins and no net moment, has a gap that is 0.07 eV wider.", "Where a spin is spread over several atoms, as here, the gap in r²SCAN+U+rVV10 was mostly from a tenth to nearly all of HSE06's in our tests."]}, "run_times": {"this_property": ["Our DFT code, r²SCAN+U+rVV10 single point with Bader charges (11 atoms, 144 k-points, spin-polarised): 52 s on 16 vCPUs (Intel Xeon)."]}}